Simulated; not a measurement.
{"formula": "Bi2I4O13", "space_group": "P2_12_12_1", "property": "the gap in a hybrid that is tuned to an exact condition in this crystal", "method": {"name": "an optimally tuned hybrid, starting from the crystal as relaxed in r²SCAN", "program": "Our DFT code; Quantum ESPRESSO 7.5 and the patched development version 8.0dev_s227 for the tuning; Wannier90 4.0.3", "run_in": "an optimally tuned hybrid with r²SCAN's spin–orbit coupling", "in_general": "It is a PBE-based variant of Wing et al.'s hybrid (arXiv:2012.03278). Exact exchange has a share 1/ε∞ at long range. At short range it is tuned until removing an electron from a valence Wannier function costs its level's depth. Elements beyond Ni bring spin–orbit coupling. On 16 simple solids' measured cells, ours missed measured gaps by 0.13 eV on average, 0.4 at worst, allowing for omitted zero-point motion. Quantum ESPRESSO gives the energies, Wannier90 the function, pydefect the images' term and our DFT code the bands. Our own scripts find the share and the function's level and spread, and take spin–orbit coupling and off-mesh edges from a simpler hybrid.", "caveats": ["With r²SCAN's permittivity in place of a hybrid's, this version's gaps lay 0.1 eV under the published method's on average in 16 solids, and 0.3 eV under at most."]}, "notes": ["The crystal as relaxed in r²SCAN was calculated, with no atom moved, in a hybrid based on PBE whose share of exact exchange changes smoothly with the distance between electrons, from one value to another, and is half-way at 1.3 Å. That distance, set by a range parameter of 0.2 per bohr, is held fixed. Quantum ESPRESSO and Wannier90 tuned the share, and our DFT code gave the bands.", "The share at short range was tuned on a Wannier function of the topmost isolated valence bands (39 per formula unit), the one whose mean level was highest in a first trial. Its centre is at O, and its spread is 0.96 Å².", "None of the solids behind this hybrid's stated error has an element beyond Ba, so its error here may be larger."], "caution": "Some of these results are doubtful; see the notes after them.", "structure": {"cell": {"a": 5.763, "b": 12.386, "c": 16.952}, "sites": [["Bi", "4a", 0.2115, 0.1535, 0.174], ["Bi", "4a", 0.2317, 0.5127, 0.2031], ["I", "4a", 0.0607, 0.1409, 0.9694], ["I", "4a", 0.1172, 0.5485, 0.9272], ["I", "4a", 0.1839, 0.8286, 0.2368], ["I", "4a", 0.2377, 0.8334, 0.9099], ["O", "4a", 0.0257, 0.0695, 0.3968], ["O", "4a", 0.0384, 0.5076, 0.5588], ["O", "4a", 0.0408, 0.6324, 0.4263], ["O", "4a", 0.0619, 0.1673, 0.5574], ["O", "4a", 0.0787, 0.5358, 0.8203], ["O", "4a", 0.094, 0.9446, 0.5509], ["O", "4a", 0.087, 0.3307, 0.2028], ["O", "4a", 0.0902, 0.8465, 0.8145], ["O", "4a", 0.1012, 0.2897, 0.39], ["O", "4a", 0.0908, 0.9829, 0.2239], ["O", "4a", 0.1068, 0.1528, 0.8147], ["O", "4a", 0.1322, 0.6671, 0.2633], ["O", "4a", 0.1923, 0.717, 0.5606]], "relaxed_in": "r²SCAN", "starting_structure": "a measured one from the Crystallography Open Database"}, "values": {"band_gap_by_the_optimally_tuned_hybrid_in_eV": 4.57, "excess_of_the_least_direct_gap_over_the_band_gap_by_the_optimally_tuned_hybrid_in_eV": null, "tuned_share_of_exact_exchange_at_short_range_in_%": 21.6, "spread_of_the_Wannier_function_that_it's_tuned_on_in_Å²": 0.96}, "notes_on_the_results": {"notes": ["At long range the share is 22.2%, the inverse of the electronic permittivity, which by perturbation theory in r²SCAN is 4.50, the mean of the principal values 4.12, 4.42 and 4.96.", "In exact theory, taking an electron out of the highest filled level costs just that level's depth. A solid's bands are too spread out to show whether a hybrid obeys this, so it is asked of the function. In a cell of 152 atoms, with 0.32 eV added for the hole's periodic images, taking the electron out cost 0.03 eV more than the depth at a share of 21%, and 0.33 eV less than the depth at a share of 29%. A straight line through those gives the tuned share, 21.6%. An error of a tenth in the images' term would move that by 0.7 points.", "Band gap in the tuned hybrid, with r²SCAN's change from spin–orbit coupling: 4.57 eV. Without the coupling the band gap is 4.94 eV, direct, at Γ.", "The hybrid's own run with the coupling didn't finish, so the change that the coupling makes is r²SCAN's. Where that change is large, the gap may be up to 0.2 eV too wide. Whether it is direct with the coupling isn't known."], "on_the_method": {"caveats": ["The hybrid's own run with the coupling didn't finish, so the change that the coupling makes is r²SCAN's. Where that change is large, the gap may be up to 0.2 eV too wide."]}}, "run_times": {"this_calculation": ["Our DFT code, r²SCAN DFPT permittivity and Born charges with their ground state (76 atoms, 8 k-points, further k-points of its own for the field's response): 4.7 min on 16 vCPUs (AMD EPYC).", "pydefect, image-charge correction: 2 s on 4 vCPUs (AMD EPYC).", "Our DFT code, PBE-based global hybrid single point with band energies (76 atoms, 4 k-points, bands at 7 k-points): 19 min on 32 vCPUs (AMD EPYC).", "Our DFT code, range-separated hybrid single point (76 atoms, 4 k-points): 8.4 min on 32 vCPUs (AMD EPYC).", "Our DFT code, r²SCAN+SOC single point with band energies (76 atoms, 6 k-points, with a search for the band edges over many further k-points): 4.1 min on 16 vCPUs (Intel Xeon).", "Our DFT code, check of an input that wasn't run, unfinished: 28 s on 32 vCPUs (AMD EPYC)."]}}